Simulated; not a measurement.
{"formula": "CuCd2(PO4)2", "space_group": "P-1", "property": "surface energy and band edges", "of": {"face": "(0 1 1)", "termination": "Cd, with O at 0.60 Å beneath it as cut"}, "method": {"name": "r²SCAN on a slab, with HSE06 for the band edges that are marked so", "program": "dft", "known_error": "Magnets with a gap are untested, and on ten faces of other crystals ionisation energies were on average 0.8 eV too low in r²SCAN and 0.4 eV off in HSE06, and up to 1.7 and 1.1 too low."}, "notes": ["The slab was started in the crystal's magnetic order, and no other was tried at the face.", "The band edges are the crystal's own, and leave out the face's states in the gap.", "The moments are sizes, for each element's outermost atoms, however deep those lie. Each is within a sphere whose radius is about 0.4 of its atom's shortest bond, so a change in that bond at the face changes the value by that alone.", "The cut breaks 11.3 Cd–O (2.27 to 2.30 Å) bonds per nm², for the two new faces together.", "The slab's atoms weren't shaken in DFT, so any distortion that orders the orbitals at the face may have been missed. In our tests with a U on six faces whose ions have a choice of orbitals, shaking lowered two surface energies, by 12 and 23%.", "The slab is bare and stoichiometric. A learned potential (PET-OMat) chose its cut and starting positions, from which r²SCAN relaxed it, with its middle held. A reconstruction may have been missed.", "The remaining notes are on the crystal's structure and ground state.", "r²SCAN can choose the wrong magnetic order, or give one to a crystal that really has none."], "caution": "The crystal's structure or ground state is in some doubt; see the notes after the results.", "structure": {"cell": {"a": 4.784, "b": 5.618, "c": 6.752, "alpha": 74.44, "beta": 86.59, "gamma": 70.13}, "sites": [["Cu", "1a", 0, 0, 0], ["Cd", "2i", 0.2964, 0.2813, 0.3096], ["P", "2i", 0.3726, 0.3171, 0.787], ["O", "2i", 0.204, 0.6028, 0.6767], ["O", "2i", 0.2301, 0.2236, 0.9929], ["O", "2i", 0.3091, 0.6941, 0.1621], ["O", "2i", 0.3801, 0.1333, 0.6519]], "relaxed_in": "r²SCAN", "starting_structure": "a measured one from the Crystallography Open Database", "slab": {"atoms": 78, "thickness_A": 27.9, "surface_cell": {"a": 4.78, "b": 7.54, "gamma": 78.5}}}, "values": {"surface_energy_J_per_m2": 0.61, "ionisation_energy_eV": 6.38, "electron_affinity_eV": 4.53, "ionisation_energy_hse06_eV": 7.45, "electron_affinity_hse06_eV": 3.33, "gap_at_face_eV": 1.61, "filled_surface_states_above_valence_top_eV": 0.25, "tensile_surface_stress_averaged_over_directions_N_per_m": -0.9, "outer_atoms_move_out_from_slab_middle_A": {"Cd": -0.61}, "moment_within_spheres_of_topmost_atoms_μB": {"Cu": 0.7}, "their_moment_within_spheres_in_the_crystal_μB": {"Cu": 0.7}}, "ground_state": {"method": "r²SCAN", "program": "dft", "energy_above_hull_meV_per_atom": 0, "magnetic_order": "antiferromagnetic"}, "notes_on_the_results": {"notes": ["The remaining notes are on the crystal's structure and ground state.", "Without a U, the gap in r²SCAN of a compound with moments on an open d shell can be several times too narrow."]}, "run_times": {"this_property": ["The learned potential PET-OMat, first guess at the structure, which DFT may not use (26 atoms): 12 s on 4 vCPUs (Intel Xeon).", "The learned potential PET-OMat, screening and relaxations of candidate slabs, 4 runs: from 89 s (at most 96 atoms, 1 face) to 11 min (at most 200 atoms, 6 faces) on 16 vCPUs (AMD EPYC), summing to 24 min.", "r²SCAN relaxation in a fixed cell, 6 runs (spin-polarised, cell with vacuum): from 62 s (52 atoms, 8 k-points, 7 steps) to 3.9 min (130 atoms, 6 k-points, 7 steps) on 16 vCPUs (AMD EPYC), summing to 11 min.", "r²SCAN single point, 12 runs (spin-polarised): from 10 s (26 atoms, 40 k-points) to 3.5 min (130 atoms, 9 k-points, cell with vacuum) on 16 vCPUs (AMD EPYC), summing to 11 min.", "r²SCAN single point with band energies, 4 runs (spin-polarised): from 7 s (26 atoms, 30 k-points, bands at 1 k-point) to 8.1 min (130 atoms, 9 k-points, bands at 17 k-points, cell with vacuum) on 16 vCPUs (AMD EPYC), summing to 14 min.", "HSE06 single point with band energies (26 atoms, 30 k-points, bands at 5 k-points, spin-polarised): 69 s on 16 vCPUs (AMD EPYC).", "HSE06 single point, 3 runs (spin-polarised, cell with vacuum): from 2.1 min (52 atoms, 6 k-points) to 5.4 min (78 atoms, 4 k-points) on 16 vCPUs (AMD EPYC), summing to 11 min.", "Together these used 19 vCPU-hours.", "These runs were for 3 cuts of its faces together."]}}